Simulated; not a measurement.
{"formula": "Mg2Mn(PO4)2", "space_group": "P2_1/c", "property": "altermagnetism and spin splitting", "method": {"name": "r²SCAN+U (U = 1.7 eV on Mn)", "program": "dft", "known_error": "Its classing of a given order agreed with a second analysis for all 137 antiferromagnets in our tests, and r²SCAN overstated the largest splitting by 40% in the one metal that we set against photoemission (Yang et al., arXiv:2405.12575)."}, "notes": ["A mean splitting is over a k-mesh with points where symmetry allows no splitting, which in our tests made it typically 5% too low, and can hide most of a small one.", "The search can miss an order that alternates from cell to cell, which would be no altermagnet. In our tests on 166 altermagnets that such a search had put below all other sorts of order, a missed one cut that lead by over 25% in a quarter of them, and lay below the altermagnet in two.", "The remaining notes are on the crystal's structure and ground state.", "In our tests on oxides of divalent Mn or Ni, the gap in r²SCAN with a U was mostly too narrow, by up to 1.8 eV.", "r²SCAN+U can choose the wrong magnetic order, or give one to a crystal that really has none."], "caution": "The crystal's structure or ground state is in some doubt; see the notes after the results.", "structure": {"cell": {"a": 5.096, "b": 8.413, "c": 8.976, "beta": 121.08}, "sites": [["Mg", "4e", 0.0126, 0.1406, 0.6071], ["Mn", "2a", 0, 0, 0], ["P", "4e", 0.3298, 0.6986, 0.2974], ["O", "4e", 0.1705, 0.6372, 0.7379], ["O", "4e", 0.1783, 0.5791, 0.1449], ["O", "4e", 0.2714, 0.6524, 0.4435], ["O", "4e", 0.3277, 0.2067, 0.1371]], "relaxed_in": "r²SCAN+U (U = 1.7 eV on Mn)", "starting_structure": "a calculated one from the Materials Project"}, "values": {"is_altermagnet": true, "largest_spin_moment_within_a_sphere_μB": 4.26, "wave_type": "d", "mean_splitting_in_the_top_1_eV_of_filled_states_eV": 0.006, "mean_splitting_in_the_bottom_1_eV_of_empty_states_eV": 0.014, "largest_splitting_in_those_filled_states_eV": 0.028, "is_clearly_below_other_sorts_of_order": false, "best_other_order_less_best_altermagnet_meV_per_magnetic_atom": 0.3}, "ground_state": {"method": "r²SCAN+U", "program": "dft", "energy_above_hull_meV_per_atom": 4, "magnetic_order": "antiferromagnetic"}, "notes_on_the_results": {"notes": ["In the calculated order, spins are parallel out to 5.10 Å, and opposed in all of the Mn–Mn pairs at 6.15 Å and in all at 6.34 Å. The real crystal's pattern can be another.", "It is an altermagnet, of d-wave type. No translation or inversion takes one spin's atoms to the other's, but a twofold screw rotation does. So the two spins' bands are split, with a sign that changes across two surfaces through Γ. Of the orders that were searched, the best that isn't an altermagnet lies within 0.5 meV per Mn of it, which is too close to rank. That compares the best order of each sort on the structure and k-points of the search's rougher runs, and so leaves out what each gains by relaxing. Some planes of its magnetic atoms lie 5.7 Å apart, and with the spins reversed in every other period across those it would be no altermagnet. With no atom moved, that order lies 1 meV per Mn higher. The energy that is given for the best other order counts that one too.", "The splittings leave out spin–orbit coupling, and are between each band and the same band of the other spin at its k-point. The largest splitting found in the top 1 eV of the filled states is 0.028 eV, between −0.44 and −0.41 eV from the valence top, at a point near k = (0.29, 0.25, 0.05). Bands are paired in order of energy, which understates a splitting where they cross. Here k is in the reciprocal axes of the conventional cell.", "The remaining notes are on the crystal's structure and ground state.", "In rougher runs, whose k-points may differ, another magnetic order has nearly the lowest one's energy, and a gap in r²SCAN+U that is about 0.3 eV narrower."]}, "run_times": {"this_property": ["r²SCAN+U single point, 2 runs (spin-polarised): 16 s (26 atoms, 32 k-points) and 62 s (52 atoms, 16 k-points) on 16 vCPUs."]}}